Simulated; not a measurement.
{"formula": "Na2CaLaF8", "space_group": "Pmmm", "property": "electric field gradients and quadrupole couplings", "method": {"name": "r²SCAN", "program": "dft", "known_error": "In our tests on 74 crystals, none a known magnet or with a U, 83 quadrupole couplings lay typically 10% from the measured ones, but small ones can be far off, and in four salts with nearly degenerate d orbitals Fe's Mössbauer splittings were mostly 1.6 to 3 times too large."}, "notes": ["The gradients are for atoms at rest. Vzz is the tensor's principal value of largest size. A coupling is the size of eQVzz/h, for the isotope's tabulated quadrupole moment Q (Stone, IAEA, INDC(NDS)-0833, 2021). A site's number counts its element's sites in the structure's order.", "The gradients are those of the magnetic state, whose order, uneven filling of the orbitals or slight distortion can give a site a gradient or an asymmetry that the structure's symmetry forbids. Where it makes a site's atoms differ, the largest is given. An NQR line leaves out the hyperfine field of that order, which would split it.", "The remaining notes are on the crystal's structure and ground state.", "r²SCAN can give a metal moments that are too large, or that the real one lacks, and can choose the wrong order."], "caution": "Some of these results are doubtful; see the notes after them.", "values": {"sites": {"Na": {"Vzz_1e21_V_per_m2": 0.22, "asymmetry": 0.63, "Vzz_axis": "along b", "isotope": "23Na", "quadrupole_coupling_size_MHz": 0.562, "highest_NQR_line_MHz": 0.299}, "Ca": {"Vzz_1e21_V_per_m2": 1.22, "asymmetry": 0.35, "isotope": "43Ca", "quadrupole_coupling_size_MHz": 1.2, "highest_NQR_line_MHz": 0.255}, "La": {"Vzz_1e21_V_per_m2": 7.65, "asymmetry": 0.05, "isotope": "139La", "quadrupole_coupling_size_MHz": 38.1, "highest_NQR_line_MHz": 8.17}, "F1": {"Vzz_1e21_V_per_m2": 14.2, "asymmetry": 0.16}, "F2": {"Vzz_1e21_V_per_m2": 1.78, "asymmetry": 0.61}, "F3": {"Vzz_1e21_V_per_m2": 5.23, "asymmetry": 0.42}}}, "structure": {"cell": {"a": 4.037, "b": 5.264, "c": 7.973}, "sites": [["Na", "2q", 0, 0, 0.2453], ["Ca", "1f", 0.5, 0.5, 0], ["La", "1h", 0.5, 0.5, 0.5], ["F", "2m", 0, 0.2687, 0], ["F", "2n", 0, 0.2501, 0.5], ["F", "4v", 0.5, 0.2533, 0.2444]], "relaxed_in": "r²SCAN", "starting_structure": "a calculated one from the Alexandria database"}, "ground_state": {"method": "r²SCAN", "program": "dft", "energy_above_hull_meV_per_atom": 69, "magnetic_order": "ferromagnetic", "kind_of_order_is_decided_in_this_method": false}, "notes_on_the_results": {"notes": ["At Ca, La, F1, F2 and F3, a coarser mesh of k-points may change the gradient by up to a quarter, or by 0.04 × 10²¹ V/m² where it is small.", "The remaining notes are on the crystal's structure and ground state.", "The magnetic order is undecided, since the lowest states are too close to rank with confidence.", "The ground state's Fermi level lies about 0.4 eV below a gap of about 6.8 eV, with 1 hole between them for every 12 atoms. The crystal's carriers and moments are those of holes in its anions' p bands. A functional without exact exchange spreads such holes too far, and so can a hybrid on the same symmetric structure. A real crystal would probably trap them, on single anions or in bonds between two, and not be a magnetic metal."]}, "run_times": {"this_property": ["r²SCAN single point with electric field gradients, 2 runs (12 atoms, spin-polarised): 32 s (1,080 k-points) and 39 s (504 k-points) on 16 vCPUs."]}}